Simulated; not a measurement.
{"formula": "RbPb2Br5", "space_group": "I4/mcm", "property": "Bader charges", "method": {"name": "r²SCAN+rVV10, with Bader's analysis of the density", "program": "our DFT code", "known_error": "In our tests on over 100 crystals, our DFT code's and VASP's mean charges of an element differed by 0.01 e in the median, and by about 0.3 e at most, in perchlorates, where our DFT code's match a calculation with all the electrons."}, "notes": ["A Bader charge is not an oxidation state: in a salt it's usually smaller, and in an alloy it also counts how the atoms share the space.", "Our own script averages the atoms' charges, and gives any maximum of the density on a bond between two like atoms of a non-metal or metalloid to those atoms.", "The values leave out spin–orbit coupling.", "The remaining notes are on the crystal's structure and ground state.", "Without spin–orbit coupling, the gap in r²SCAN+rVV10 of a halide of Tl or Pb is typically about 10% too narrow.", "With spin–orbit coupling a gap in r²SCAN+rVV10 is usually too narrow, so it needn't be nearer the real one than the gap without."], "values": {"mean_charges_e": {"Rb": 0.85, "Pb": 1.2, "Br": -0.65}, "mean_basin_volumes_Å3": {"Rb": 27.3, "Pb": 24.0, "Br": 35.7}}, "structure": {"cell": {"a": 8.394, "c": 14.41}, "sites": [["Rb", "4a", 0, 0, 0.25], ["Pb", "8h", 0.1633, 0.6633, 0], ["Br", "4c", 0, 0, 0], ["Br", "16l", 0.1549, 0.6549, 0.3629]], "relaxed_in": "r²SCAN+rVV10", "starting_structure": "a measured one from the Crystallography Open Database"}, "ground_state": {"method": "r²SCAN+rVV10", "program": "our DFT code", "energy_above_hull_meV_per_atom": 0, "magnetic_order": "none"}, "run_times": {"this_property": ["Our DFT code, r²SCAN+rVV10 single point with Bader charges (16 atoms, 75 k-points): 30 s on 4 vCPUs (AMD EPYC)."]}}